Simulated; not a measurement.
{"material": "A free film of monoclinic (P2₁/c) HfO2 with (-111) faces, 6 layers of cations thick, at its crystal's own lattice, bare, doped with 1 × (1 Al for Hf and 1 F for O) in the cell", "series": ["A free film of monoclinic (P2₁/c) HfO2 with (-111) faces, 6 layers of cations thick, at its crystal's own lattice, bare, doped with 1 × (a dopant's neutral group) in the cell. What changes is the dopant.", "A free film of a compound in the phase monoclinic (P2₁/c) with (-111) faces, 6 layers of cations thick, at its crystal's own lattice, bare, doped with 1 × (1 Al for the host's cation and 1 F for O) in the cell. What changes is the compound.", "A free film of HfO2, 6 layers of cations thick, with 4 in each, at its crystal's own lattice, doped with 1 × (1 Al for Hf and 1 F for O) in the cell. What changes is the phase and its face."], "method": "Plane-wave PAW DFT in VASP 6.6.1, with static nuclei and a 600 eV cutoff, on a neutral periodic film of Hf23AlO47F with 14 Å of vacuum and a dipole correction. It was cut from the crystal's r²SCAN+rVV10 structure (indexed on a cell of 5.087, 5.183 and 5.249 Å at 90.0°, 99.3° and 90.0°), with a face of 6.693 × 7.262 Å at 63.7°. Energies are on a 1×2 k-mesh that is shifted off Γ. Levels are on a 2×2 one with Γ, which can miss a band's edge, and so are HSE06's energies, as differences from r²SCAN+rVV10's. One-shot HSE06 is HSE06's energy and levels on r²SCAN+rVV10's orbitals, without self-consistency. There is no vibrational energy, substrate or electrode. The cell has 24 cation sites, 4 in each layer, so the dopants aren't dilute. At each depth the learned potential PET-MAD, with an electrostatic term of ours, searched their sites and surroundings, from the undoped film's r²SCAN+rVV10 structure. The dopants stay in the named layers of cations, or for an anion beside them, and anything that only balances their charge may lie about a layer further. The middle is only 2 layers under a face's, so it isn't the bulk. It is both central layers, which dopants may share, so the sign of the vacuum's step there can depend on which the search took. r²SCAN+rVV10 relaxed the lowest few, with every atom free and steps from PET-MAD, and the other functionals' values are single points on the lowest that keeps the phase, or failing that the lowest. For the solution energy the undoped film takes up 1 cation of corundum and 1 HF and gives off 1 cation of monoclinic HfO2 and 0.5 H2O, with molecules as free ones at 0 K. By our own mark, a doped film keeps its phase if the bonds of the half of its cations that lie furthest from the dopants are, as vectors, within 0.16 Å of the undoped film's on average.", "known_errors": ["r²SCAN+rVV10's segregation energies, against 4 estimated from annealed surfaces (Y in ZrO2 and Al2O3, Ca in MgO and Mg in Al2O3): 143% off on average (our mark is 50%), and 3 are too large in size; 4 of 4 have the right sign. This missed our marks. Their trends across dopants, and the solution energies, are unchecked.", "The crystals' ionisation energies in HSE06, one-shot or self-consistent, against 9 from photoemission on oxides and GaN: 7% off on average (our mark is 10%), and 3 are too large in size; the changes between them are 71% off (mark 50%), and 24 of 27 go the right way. This missed our marks.", "A search with twice the effort, from another seed, found a lower form, by over 0.05 eV a cell, in 3 of 35 of the dopants' depths that keep their phase. The largest gain was 1.05 eV a cell, or 70% of their mean solution energy.", "In PBEsol, Quantum ESPRESSO's energies for each area differ from VASP's by 1.1% on average, in 82 of our bare films.", "On average over the 348 of our bare HfO2 films that had both, one-shot HSE06 differs from self-consistent HSE06 by 0.3% in the energy for each area, +0.05 eV (+0.6%) in the ionisation energy and +0.13 eV (+2.5%) in the gap.", "Another code, our DFT code, with its own PAW files, puts the polar, antipolar and tetragonal crystals' r²SCAN+rVV10 energies over the monoclinic's within 2.1 meV per cation of VASP's, and within 3.5%.", "A dopant's own empty level may be further off. One-shot gaps are wider than self-consistent ones by 10% in TiO2, 32% in CeO2, and within 5% of them in our other compounds that had both.", "A doped film often has several nearly tied forms, and which is lowest can change the vacuum's step by 1 eV, or as much as its whole size."], "thickness_at_the_crystal's_density_nm": 1.88, "segregation_energy_eV_per_Al": {"about": "The film's energy with the dopants there, over that with them in its middle.", "in the top layer": {"r²SCAN+rVV10": -1.075, "r²SCAN": -1.077, "PBEsol": -1.008, "LDA": -0.964, "one-shot HSE06": -1.116, "methods_agree_on_the_sign": "yes"}, "in the second layer": {"r²SCAN+rVV10": -0.272, "r²SCAN": -0.288, "PBEsol": -0.261, "LDA": -0.202, "one-shot HSE06": -0.309, "methods_agree_on_the_sign": "yes"}}, "about_the_edges": "Against the vacuum beside each face. The film's own edges are its last filled and first empty levels, wherever in the film they lie.", "the_undoped_film's_own_edges_eV": {"r²SCAN+rVV10": {"top": {"ionisation_energy": 6.85, "electron_affinity": 2.66}, "bottom": {"ionisation_energy": 6.85, "electron_affinity": 2.66}, "gap": 4.19}, "one-shot HSE06": {"top": {"ionisation_energy": 7.6, "electron_affinity": 2.2}, "bottom": {"ionisation_energy": 7.6, "electron_affinity": 2.19}, "gap": 5.4}}, "about_the_sites": "Coordinations are Hoppe's effective ones, with their weighted bond lengths, and charges are Bader's.", "with_the_dopants": {"in the top layer": {"search": "PET-MAD relaxed 593 starts, of which 0 left the phase, and r²SCAN+rVV10 relaxed 3. Of PET-MAD's starts, 1 came from the forms that like dopants or hosts take. The others ended +0.06 and +0.10 eV from this one.", "r²SCAN+rVV10_change_in_the_bonds_far_from_them_A": 0.02, "that_change_in_each_layer_from_the_top_A": [0.33, 0.15, 0.05, 0.03, 0.01, 0.01], "solution_energy_eV_per_Al": {"r²SCAN+rVV10": -0.584, "r²SCAN": -0.602, "PBEsol": -0.475, "LDA": -0.531, "one-shot HSE06": -0.541, "methods_agree_on_the_sign": "yes"}, "change_from_the_undoped_film_in_the_top's_vacuum_over_the_bottom's_eV": {"r²SCAN+rVV10": -0.08, "r²SCAN": -0.07, "PBEsol": -0.07, "LDA": -0.07}, "the_film's_own_edges_eV": {"r²SCAN+rVV10": {"top": {"ionisation_energy": 6.77, "electron_affinity": 2.58}, "bottom": {"ionisation_energy": 6.84, "electron_affinity": 2.65}, "gap": 4.19}, "one-shot HSE06": {"top": {"ionisation_energy": 7.53, "electron_affinity": 2.11}, "bottom": {"ionisation_energy": 7.6, "electron_affinity": 2.19}, "gap": 5.41}}, "r²SCAN+rVV10_sites": [{"what": "Al", "depth_under_the_top_layer_A": 0.43, "coordination": 4.9, "bond_A": 1.875, "bader_charge_e": 2.5}, {"what": "F", "depth_under_the_top_layer_A": -1.04, "distances_to_those_before_A": [3.04], "as": "1 F on 2 cations at 2.21 Å, -0.79 e"}]}, "in the second layer": {"search": "PET-MAD relaxed 603 starts, of which 0 left the phase, and r²SCAN+rVV10 relaxed 3. Of PET-MAD's starts, 2 came from the forms that like dopants or hosts take. The others ended +0.19 and +0.24 eV from this one.", "r²SCAN+rVV10_change_in_the_bonds_far_from_them_A": 0.01, "that_change_in_each_layer_from_the_top_A": [0.13, 0.21, 0.05, 0.02, 0.01, 0.01], "solution_energy_eV_per_Al": {"r²SCAN+rVV10": 0.219, "r²SCAN": 0.187, "PBEsol": 0.273, "LDA": 0.231, "one-shot HSE06": 0.266, "methods_agree_on_the_sign": "yes"}, "change_from_the_undoped_film_in_the_top's_vacuum_over_the_bottom's_eV": {"r²SCAN+rVV10": 0.04, "r²SCAN": 0.04, "PBEsol": 0.04, "LDA": 0.04}, "the_film's_own_edges_eV": {"r²SCAN+rVV10": {"top": {"ionisation_energy": 6.89, "electron_affinity": 2.69}, "bottom": {"ionisation_energy": 6.84, "electron_affinity": 2.65}, "gap": 4.19}, "one-shot HSE06": {"top": {"ionisation_energy": 7.64, "electron_affinity": 2.23}, "bottom": {"ionisation_energy": 7.6, "electron_affinity": 2.18}, "gap": 5.41}}, "r²SCAN+rVV10_sites": [{"what": "Al", "depth_under_the_top_layer_A": 2.76, "coordination": 5.1, "bond_A": 1.91, "bader_charge_e": 2.52}, {"what": "F", "depth_under_the_top_layer_A": 2.96, "distances_to_those_before_A": [2.32], "as": "1 F on 3 cations at 2.24 Å, -0.82 e"}]}, "in the middle": {"search": "PET-MAD relaxed 574 starts, of which 0 left the phase, and r²SCAN+rVV10 relaxed 3. Of PET-MAD's starts, 2 came from the forms that like dopants or hosts take. The others ended +0.01 and +0.16 eV from this one.", "r²SCAN+rVV10_change_in_the_bonds_far_from_them_A": 0.03, "that_change_in_each_layer_from_the_top_A": [0.01, 0.05, 0.21, 0.1, 0.04, 0.03], "solution_energy_eV_per_Al": {"r²SCAN+rVV10": 0.491, "r²SCAN": 0.475, "PBEsol": 0.534, "LDA": 0.433, "one-shot HSE06": 0.575, "methods_agree_on_the_sign": "yes"}, "change_from_the_undoped_film_in_the_top's_vacuum_over_the_bottom's_eV": {"r²SCAN+rVV10": 0.07, "r²SCAN": 0.07, "PBEsol": 0.06, "LDA": 0.06}, "the_film's_own_edges_eV": {"r²SCAN+rVV10": {"top": {"ionisation_energy": 6.87, "electron_affinity": 2.63}, "bottom": {"ionisation_energy": 6.81, "electron_affinity": 2.56}, "gap": 4.24}, "one-shot HSE06": {"top": {"ionisation_energy": 7.63, "electron_affinity": 2.17}, "bottom": {"ionisation_energy": 7.56, "electron_affinity": 2.1}, "gap": 5.46}}, "r²SCAN+rVV10_sites": [{"what": "Al", "depth_under_the_top_layer_A": 6.04, "coordination": 5.9, "bond_A": 1.946, "bader_charge_e": 2.53}, {"what": "F", "depth_under_the_top_layer_A": 6.34, "distances_to_those_before_A": [1.91], "as": "1 F on 3 cations at 2.13 Å, -0.84 e"}]}}, "r²SCAN+rVV10_structure_with_the_dopants_in_the_top_layer": {"cell_A": [[6.693, 0.0, 0.0], [3.221, 6.509, 0.0], [0.0, 0.0, 32.2]], "fractional_positions": {"O": "0.4785 0.8497 0.7822; 0.8648 0.9673 0.7661; 0.8521 0.4956 0.7476; 0.1024 0.1349 0.7428; 0.4655 0.2070 0.7246; 0.1006 0.6367 0.7199; 0.4437 0.7698 0.7065; 0.7799 0.2405 0.6843; 0.7174 0.8658 0.6719; 0.1455 0.3365 0.6716; 0.3922 0.5077 0.6483; 0.1194 0.8901 0.6460; 0.7975 0.5390 0.6262; 0.3622 0.0534 0.6202; 0.7240 0.1651 0.6089; 0.0858 0.6052 0.5878; 0.4519 0.7143 0.5759; 0.0128 0.2375 0.5699; 0.6920 0.8846 0.5534; 0.4159 0.2630 0.5443; 0.0983 0.9097 0.5286; 0.6585 0.4319 0.5225; 0.0183 0.5507 0.5110; 0.3942 0.9656 0.4896; 0.7537 0.0842 0.4782; 0.3135 0.6088 0.4723; 0.9948 0.2558 0.4576; 0.7188 0.6320 0.4456; 0.4007 0.2794 0.4313; 0.9605 0.8023 0.4246; 0.3187 0.9248 0.4130; 0.6956 0.3353 0.3921; 0.0594 0.4517 0.3810; 0.6156 0.9803 0.3743; 0.3001 0.6240 0.3606; 0.0218 0.0032 0.3477; 0.7080 0.6494 0.3336; 0.2627 0.1749 0.3265; 0.6220 0.2858 0.3147; 0.0092 0.7001 0.2951; 0.3627 0.8282 0.2845; 0.9169 0.3542 0.2781; 0.5928 0.9980 0.2540; 0.3255 0.3612 0.2463; 0.0257 0.0269 0.2350; 0.5596 0.5401 0.2314; 0.9386 0.6703 0.2178", "F": "0.4589 0.4949 0.7738", "Hf": "0.2293 0.8282 0.7530; 0.7439 0.2653 0.7451; 0.7047 0.8059 0.7398; 0.5107 0.2010 0.6587; 0.0397 0.6499 0.6512; 0.4758 0.7478 0.6441; 0.9955 0.1952 0.6348; 0.8139 0.5760 0.5601; 0.3404 0.0204 0.5515; 0.7708 0.1249 0.5464; 0.2947 0.5735 0.5389; 0.1162 0.9446 0.4620; 0.6407 0.3922 0.4545; 0.0733 0.4955 0.4491; 0.5979 0.9428 0.4405; 0.4182 0.3144 0.3652; 0.9438 0.7628 0.3567; 0.3808 0.8601 0.3505; 0.8985 0.3167 0.3434; 0.2406 0.1327 0.2628; 0.7307 0.6824 0.2622; 0.6799 0.2416 0.2538; 0.1937 0.6851 0.2454", "Al": "0.1505 0.3567 0.7283"}}, "run_times": ["a crystal's r²SCAN+rVV10 relaxation in VASP, with steps from PET-MAD (12 atoms): 473 s on 16 vCPUs (AMD EPYC).", "a search of the faces with the learned potential PET-MAD, 2 runs (72 atoms): 205 to 261 s each on 16 vCPUs (AMD EPYC).", "a film's r²SCAN+rVV10 relaxation in VASP, with steps from PET-MAD, 10 runs (72 atoms): 874 to 1,620 s each on 16 vCPUs (AMD EPYC, Intel Xeon).", "a search of the dopants' sites with the learned potential PET-MAD, 12 runs (72 atoms): 155 to 441 s each on 32 vCPUs (AMD EPYC, Intel Xeon).", "a search of the dopants' sites with the learned potential PET-MAD, 5 runs (72 atoms): 28 to 44 s each on 8 vCPUs (AMD EPYC, Intel Xeon).", "a film's single points in VASP, in r²SCAN+rVV10, r²SCAN, PBEsol and the LDA, with Bader's charges by critic2, 4 runs (72 atoms): 1,076 to 1,616 s each on 16 vCPUs (AMD EPYC, Intel Xeon).", "a film's one-shot HSE06 single point in VASP, after one in r²SCAN+rVV10, 4 runs (72 atoms): 1,107 to 1,457 s each on 32 vCPUs (AMD EPYC, Intel Xeon).", "a crystal's single points in VASP, in r²SCAN+rVV10, r²SCAN, PBEsol and the LDA, with Bader's charges by critic2, 2 runs (10 to 12 atoms): 213 to 283 s each on 8 vCPUs (AMD EPYC).", "a crystal's one-shot HSE06 single point in VASP, after one in r²SCAN+rVV10, 3 runs (10 to 12 atoms): 135 to 283 s each on 8 vCPUs (AMD EPYC).", "a crystal's r²SCAN+rVV10 relaxation in VASP, with steps from PET-MAD (10 atoms): 385 s on 8 vCPUs (AMD EPYC).", "a crystal's single points in VASP, in r²SCAN+rVV10, r²SCAN, PBEsol and the LDA, with Bader's charges by critic2 (12 atoms): 176 s on 16 vCPUs (AMD EPYC).", "a molecule's r²SCAN+rVV10 relaxation in VASP, and its single points in the other functionals, 2 runs (2 to 3 atoms): 457 to 496 s each on 16 vCPUs (AMD EPYC)."]}